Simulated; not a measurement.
{"formula": "K2LiTiAs2", "space_group": "Ibam", "property": "phonon spectrum", "method": {"name": "harmonic phonons by finite displacements in r²SCAN+rVV10", "program": "The DFT code for the forces and phonopy 4.13 for the interpolation, with our own scripts for the force constants and sums", "known_error": "In our tests of r²SCAN on magnetic insulators, mostly with a U, the highest optical frequency at Γ, without any longitudinal shift, was typically 1% from the measured one and at worst 35% (17 crystals), and the entropy, which lacks the spins' part, up to 22% too low (4)."}, "notes": ["The force constants are from frozen waves at 6 distinct wavevectors, on a superlattice that is at least 12 Å across.", "Its magnetic state has less symmetry than its space group, as has any distortion that comes with it, which can split modes, and where it makes two kinds of one named point, the softer is listed.", "The LO–TO splitting is from Born charges and ε∞ found by perturbation theory with PBEsol+U, on the crystal as relaxed in PBEsol+U, with a U of 4 eV on Ti, so the longitudinal modes and the highest frequency are less sure than the rest.", "The optical frequencies at Γ are without the shift of the longitudinal modes.", "The sums over the modes are given whether or not the crystal survives to each temperature, and leave out anharmonicity, thermal expansion and the spins' part.", "An instability between the calculated wavevectors could be missed, as could a weak one to a uniform strain.", "The Debye temperature is that of a Debye spectrum with the same mean frequency, and can lie far from the usual one, which rests on the sound waves.", "The dispersion's lines are in the reciprocal axes of the conventional cell, and run from Γ up to the wave that doubles the primitive cell. A point with * is interpolated, which is least sure for the lowest branches, and can make a real mode imaginary. At ζ = 0 the longitudinal modes have their shift for that direction. The moments make some equivalent directions unlike. Each line is only one of those, and its indices don't say which.", "Wavevectors q are in the reciprocal axes of the conventional cell. After ≡ comes the shortest equivalent one.", "The remaining notes are on the crystal's structure and ground state.", "Without a U, the gap in r²SCAN+rVV10 of a compound with moments on an open d shell can be several times too narrow.", "r²SCAN+rVV10 can choose the wrong magnetic order, or give one to a crystal that really has none."], "structure": {"cell": {"a": 6.416, "b": 14.919, "c": 6.313}, "sites": [["K", "8j", 0.2194, 0.1774, 0], ["Li", "4a", 0, 0, 0.25], ["Ti", "4b", 0.5, 0, 0.25], ["As", "8j", 0.2282, 0.4084, 0]], "relaxed_in": "r²SCAN+rVV10", "starting_structure": "a calculated one, made by putting other elements into a structure from the Materials Project or the Crystallography Open Database and relaxing it with the learned potential PET-OMat"}, "values": {"has_imaginary_modes": false, "highest_frequency_cm-1": 361, "optical_frequencies_at_gamma_cm-1": [80, 89, 98, 101, 103, 106, 110, 112, 113, 120, 122, 126, 127, 130, 131, 135, 137, 137, 140, 155, 199, 216, 247, 250, 254, 275, 277, 292, 293, 315, 322, 338, 346], "highest_longitudinal_frequency_at_gamma_cm-1": 361, "frequencies_at_zone_boundary_cm-1": {"q = (0, 0, 1) ≡ (0, 1, 0)": [30, 31, 69, 79, 86, 94, 95, 102, 102, 108, 113, 119, 120, 121, 124, 128, 128, 129, 133, 133, 141, 154, 157, 204, 216, 247, 250, 254, 275, 278, 292, 293, 318, 322, 340, 348], "q = (1/2, 1/2, 0)": [55, 61, 70, 84, 87, 93, 96, 102, 104, 106, 110, 110, 112, 122, 123, 124, 128, 133, 135, 136, 141, 144, 151, 196, 220, 245, 260, 262, 284, 288, 291, 302, 310, 323, 333, 354], "q = (0, 1/2, 1/2)": [64, 64, 75, 75, 90, 90, 100, 100, 106, 106, 110, 110, 118, 118, 127, 127, 131, 131, 132, 132, 140, 140, 167, 167, 244, 244, 267, 267, 276, 276, 302, 302, 306, 306, 339, 339], "q = (1/2, 0, 1/2)": [77, 77, 91, 91, 93, 93, 98, 98, 100, 100, 102, 102, 108, 108, 116, 116, 133, 133, 136, 136, 145, 145, 170, 170, 252, 252, 270, 270, 286, 286, 303, 303, 306, 306, 322, 322]}, "dispersion_cm-1": {"(ζ, 0, 0)": {"ζ = 0": [0, 0, 0, 80, 89, 98, 101, 103, 106, 110, 113, 120, 122, 123, 126, 127, 130, 131, 137, 137, 137, 140, 155, 199, 216, 247, 250, 254, 277, 292, 293, 303, 315, 322, 338, 361], "ζ = 1/2*": [55, 61, 74, 78, 91, 91, 98, 98, 103, 110, 113, 113, 113, 116, 118, 127, 129, 133, 136, 138, 141, 143, 151, 196, 220, 245, 260, 262, 284, 288, 291, 302, 310, 323, 333, 354], "ζ = 1": [30, 31, 69, 79, 86, 94, 95, 102, 102, 108, 113, 119, 120, 121, 124, 128, 128, 129, 133, 133, 141, 154, 157, 204, 216, 247, 250, 254, 275, 278, 292, 293, 318, 322, 340, 348]}, "(0, ζ, 0)": {"ζ = 0": [0, 0, 0, 80, 89, 98, 101, 103, 106, 110, 112, 114, 120, 126, 127, 127, 130, 131, 135, 137, 140, 155, 163, 199, 216, 247, 250, 254, 275, 280, 292, 293, 316, 322, 338, 346], "ζ = 1/2*": [20, 21, 43, 80, 93, 96, 96, 97, 101, 113, 118, 118, 118, 121, 126, 130, 130, 130, 131, 136, 139, 156, 158, 202, 216, 247, 250, 254, 275, 279, 292, 293, 317, 322, 339, 347], "ζ = 1": [30, 31, 69, 79, 86, 94, 95, 102, 102, 108, 113, 119, 120, 121, 124, 128, 128, 129, 133, 133, 141, 154, 157, 204, 216, 247, 250, 254, 275, 278, 292, 293, 318, 322, 340, 348]}, "(0, 0, ζ)": {"ζ = 0": [0, 0, 0, 80, 89, 98, 101, 103, 106, 112, 113, 120, 122, 123, 126, 127, 130, 131, 135, 137, 137, 140, 155, 199, 219, 247, 250, 262, 275, 277, 292, 293, 315, 322, 338, 346], "ζ = 1/2*": [59, 66, 76, 79, 83, 93, 99, 101, 102, 105, 111, 112, 117, 119, 127, 127, 129, 131, 131, 136, 138, 140, 166, 167, 244, 245, 266, 268, 276, 277, 302, 303, 305, 307, 339, 340], "ζ = 1": [30, 31, 69, 79, 86, 94, 95, 102, 102, 108, 113, 119, 120, 121, 124, 128, 128, 129, 133, 133, 141, 154, 157, 204, 216, 247, 250, 254, 275, 278, 292, 293, 318, 322, 340, 348]}}, "density_of_states": {"bin_width_cm-1": 20, "percent_of_modes": [0, 1, 2, 4, 13, 19, 16, 7, 2, 2, 0, 1, 7, 5, 8, 6, 5, 2]}, "mean_frequency_cm-1": 172, "mean_frequency_by_element_cm-1": {"K": 115, "Li": 298, "Ti": 232, "As": 135}, "debye_temperature_of_the_mean_frequency_K": 329, "widest_gap_cm-1": 12, "branch_groups": [{"branches": 24, "range_cm-1": [0, 204], "kinetic_energy_percent": {"K": 49, "As": 44}}, {"branches": 12, "range_cm-1": [216, 361], "kinetic_energy_percent": {"Li": 48, "Ti": 38, "As": 13}}], "zero_point_energy_meV_per_atom": 31.9, "vibrational_free_energy_meV_per_atom": {"50 K": 31, "100 K": 27, "200 K": 8, "298 K": -22, "600 K": -157, "1000 K": -396}, "vibrational_entropy_J_per_K_mol_atoms": {"50 K": 3.7, "100 K": 11.8, "200 K": 24.9, "298 K": 33.9, "600 K": 50.7, "1000 K": 63.3}, "isochoric_heat_capacity_J_per_K_mol_atoms": {"50 K": 7.8, "100 K": 15.7, "200 K": 21.6, "298 K": 23.3, "600 K": 24.5, "1000 K": 24.8}, "isochoric_specific_heat_at_298_K_J_per_g_K": 0.494, "mean_on_site_force_constant_N_per_m": {"K": 33, "Li": 37, "Ti": 170, "As": 99}, "rms_displacement_along_one_axis_at_298_K_Å": {"K": 0.136, "Li": 0.137, "Ti": 0.094, "As": 0.105}, "rms_displacement_along_one_axis_at_0_K_Å": {"K": 0.063, "Li": 0.093, "Ti": 0.045, "As": 0.046}, "rms_displacement_by_axis_at_298_K_Å": {"K": {"a": 0.137, "b": 0.133, "c": 0.137}, "Li": {"a": 0.128, "b": 0.142, "c": 0.139}, "Ti": {"a": 0.09, "b": 0.102, "c": 0.089}, "As": {"a": 0.102, "b": 0.114, "c": 0.099}}}, "ground_state": {"method": "r²SCAN+rVV10", "program": "dft", "energy_above_hull_meV_per_atom": 0, "magnetic_order": "antiferromagnetic"}, "notes_on_the_results": {"notes": ["The zone's boundary is listed only where a wave doubles the cell. The softest mode there has 61% of its kinetic energy on As, 20% on Ti and 17% on K, and moves the atoms mostly along c.", "The forces are those of its calculated antiferromagnetic order at 0 K."]}, "run_times": {"this_property": ["r²SCAN+rVV10 single point, 96 runs (spin-polarised): from 39 s (24 atoms, 128 k-points) to 8.4 min (48 atoms, 64 k-points) on 16 vCPUs, summing to 4.3 h.", "PBEsol+U single point (24 atoms, 25 k-points, spin-polarised): 30 s on 4 vCPUs (Intel Xeon).", "PBEsol+U single point (24 atoms, 72 k-points, spin-polarised): 13 s on 16 vCPUs (AMD EPYC).", "PBEsol+U relaxation (24 atoms, 25 k-points, spin-polarised, 5 steps): 30 s on 16 vCPUs (Intel Xeon).", "PBEsol+U single point with band energies, 2 runs (24 atoms, 72 k-points, spin-polarised): 30 s (bands at 63 k-points) and 31 s (bands at 47 k-points) on 16 vCPUs (AMD EPYC).", "PBEsol+U DFPT permittivity and Born charges with their ground state (24 atoms, 36 k-points, further k-points of its own for the field's response, spin-polarised): 1.9 min on 16 vCPUs (AMD EPYC).", "phonopy, phonon spectrum and thermal properties from given force constants (12 atoms): 4 s on 4 vCPUs (AMD EPYC).", "phonopy, phonon density of states from given force constants (12 atoms): 2 s on 4 vCPUs (AMD EPYC).", "phonopy, phonon dispersion from given force constants (12 atoms): 2 s on 4 vCPUs (AMD EPYC).", "Together these used 70 vCPU-hours."]}}